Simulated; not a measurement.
{"series": "A free film of monoclinic (P2₁/c) HfO2 with (-111) faces, at its crystal's own lattice, with 4 × (H2O taken up) on each face of the cell", "what_changes": "the thickness", "about": "These values are gathered from the members' own records, and the series may have further members that aren't given here. A pair of members is compared in the methods that have both. The methods disagree on it if two put it in opposite orders, each by more than any stated margin, and it's otherwise too close to tell if one is within that margin. Signs are counted likewise. A percentage is null where the mean size is within the margin. Agreement between methods doesn't show that they're right.", "quantities": [{"quantity": "the mean surface energy of its two faces, against free H2O at 0 K, in J/m²", "methods_and_checks": ["Single points, in VASP unless another code is named, on r²SCAN+rVV10 structures that the learned potential PET-MAD searched, at 0 K with static nuclei. One-shot HSE06 is HSE06's energy and levels on r²SCAN+rVV10's orbitals, without self-consistency. r²SCAN+rVV10's adsorption energies of water, with no vibrations, against 10 heats measured on oxides' powders: 39% off on average (our mark is 25%), and 10 are too large in size; the changes between them are 59% off (mark 50%), and 26 of 33 go the right way. This missed our marks. r²SCAN+rVV10's adsorption energies of water and ammonia, with no vibrations, against 6 from thermal desorption off single faces of TiO2 and MgO: 24% off on average (our mark is 25%), and 5 are too large in size; the changes between them are 40% off (mark 50%), and 6 of 6 go the right way. This met our marks. r²SCAN+rVV10's surface energies with water, against 7 measured on powders: 62% off on average (our mark is 25%), and 0 are too large in size; the changes between them are 92% off (mark 50%), and 13 of 17 go the right way. This missed our marks. A search with twice the effort, from another seed, found a lower form, by over 0.02 J/m², in 3 of 34 films with an ending or moved ions that keep their phase. The largest gain was 0.09 J/m², or 8% of their mean surface energy. The records give the forms so found, but a film with no such start may have missed as much."], "members": [{"member": "2 layers", "note": "Some of its molecules are on no cation, and its levels depend on how those are turned, so they aren't compared.", "r²SCAN+rVV10": -0.4, "r²SCAN": -0.422, "PBEsol": -0.514, "LDA": -0.833, "one-shot HSE06": -0.3, "HSE06": -0.308}, {"member": "3 layers", "note": "Some of its molecules are on no cation, and its levels depend on how those are turned, so they aren't compared.", "r²SCAN+rVV10": -0.398, "r²SCAN": -0.425, "PBEsol": -0.521, "LDA": -0.846, "one-shot HSE06": -0.302, "HSE06": -0.309}, {"member": "5 layers", "note": "Some of its molecules are on no cation, and its levels depend on how those are turned, so they aren't compared.", "r²SCAN+rVV10": -0.395, "r²SCAN": -0.425, "PBEsol": -0.519, "LDA": -0.842, "one-shot HSE06": -0.303}, {"member": "8 layers", "note": "Some of its molecules are on no cation, and its levels depend on how those are turned, so they aren't compared.", "r²SCAN+rVV10": -0.398, "r²SCAN": -0.428, "PBEsol": -0.525, "LDA": -0.85, "one-shot HSE06": -0.306}], "agreement": {"margin": 0.02, "all methods": {"on_each_member's_sign": {"agree": 4, "disagree": 0}, "on_each_pair's_order": {"agree": 0, "disagree": 0, "too_close_to_tell": 6}}, "r²SCAN against r²SCAN+rVV10": {"on_each_member's_sign": {"agree": 4, "disagree": 0}, "on_each_pair's_order": {"agree": 0, "disagree": 0, "too_close_to_tell": 6}, "mean_difference": -0.0272, "mean_absolute_difference_as_percent_of_the_mean_size": 6.9, "mean_absolute_difference_in_changes_between_members_as_percent_of_their_mean_size": null}, "PBEsol against r²SCAN+rVV10": {"on_each_member's_sign": {"agree": 4, "disagree": 0}, "on_each_pair's_order": {"agree": 0, "disagree": 0, "too_close_to_tell": 6}, "mean_difference": -0.122, "mean_absolute_difference_as_percent_of_the_mean_size": 30.7, "mean_absolute_difference_in_changes_between_members_as_percent_of_their_mean_size": null}, "LDA against r²SCAN+rVV10": {"on_each_member's_sign": {"agree": 4, "disagree": 0}, "on_each_pair's_order": {"agree": 0, "disagree": 0, "too_close_to_tell": 6}, "mean_difference": -0.445, "mean_absolute_difference_as_percent_of_the_mean_size": 111.9, "mean_absolute_difference_in_changes_between_members_as_percent_of_their_mean_size": null}, "one-shot HSE06 against r²SCAN+rVV10": {"on_each_member's_sign": {"agree": 4, "disagree": 0}, "on_each_pair's_order": {"agree": 0, "disagree": 0, "too_close_to_tell": 6}, "mean_difference": 0.095, "mean_absolute_difference_as_percent_of_the_mean_size": 23.9, "mean_absolute_difference_in_changes_between_members_as_percent_of_their_mean_size": null}, "HSE06 against r²SCAN+rVV10": {"on_each_member's_sign": {"agree": 2, "disagree": 0}, "on_each_pair's_order": {"agree": 0, "disagree": 0, "too_close_to_tell": 1}, "mean_difference": 0.0905, "mean_absolute_difference_as_percent_of_the_mean_size": 22.7, "mean_absolute_difference_in_changes_between_members_as_percent_of_their_mean_size": null}}}, {"quantity": "the film's energy over the compound's usual crystal, against free H2O at 0 K, in meV per cation", "methods_and_checks": ["Single points, in VASP unless another code is named, on r²SCAN+rVV10 structures that the learned potential PET-MAD searched, at 0 K with static nuclei. One-shot HSE06 is HSE06's energy and levels on r²SCAN+rVV10's orbitals, without self-consistency. r²SCAN+rVV10's adsorption energies of water, with no vibrations, against 10 heats measured on oxides' powders: 39% off on average (our mark is 25%), and 10 are too large in size; the changes between them are 59% off (mark 50%), and 26 of 33 go the right way. This missed our marks. r²SCAN+rVV10's adsorption energies of water and ammonia, with no vibrations, against 6 from thermal desorption off single faces of TiO2 and MgO: 24% off on average (our mark is 25%), and 5 are too large in size; the changes between them are 40% off (mark 50%), and 6 of 6 go the right way. This met our marks. r²SCAN+rVV10's surface energies with water, against 7 measured on powders: 62% off on average (our mark is 25%), and 0 are too large in size; the changes between them are 92% off (mark 50%), and 13 of 17 go the right way. This missed our marks. A search with twice the effort, from another seed, found a lower form, by over 0.02 J/m², in 3 of 34 films with an ending or moved ions that keep their phase. The largest gain was 0.09 J/m², or 8% of their mean surface energy. The records give the forms so found, but a film with no such start may have missed as much."], "members": [{"member": "2 layers", "note": "Some of its molecules are on no cation, and its levels depend on how those are turned, so they aren't compared.", "r²SCAN+rVV10": -272.1, "r²SCAN": -286.6, "PBEsol": -349.1, "LDA": -566.2, "one-shot HSE06": -204.0, "HSE06": -209.5}, {"member": "3 layers", "note": "Some of its molecules are on no cation, and its levels depend on how those are turned, so they aren't compared.", "r²SCAN+rVV10": -180.4, "r²SCAN": -192.5, "PBEsol": -236.2, "LDA": -383.5, "one-shot HSE06": -136.6, "HSE06": -140.2}, {"member": "5 layers", "note": "Some of its molecules are on no cation, and its levels depend on how those are turned, so they aren't compared.", "r²SCAN+rVV10": -107.4, "r²SCAN": -115.5, "PBEsol": -141.1, "LDA": -229.0, "one-shot HSE06": -82.3}, {"member": "8 layers", "note": "Some of its molecules are on no cation, and its levels depend on how those are turned, so they aren't compared.", "r²SCAN+rVV10": -67.6, "r²SCAN": -72.8, "PBEsol": -89.2, "LDA": -144.5, "one-shot HSE06": -52.0}], "agreement": {"margin": 3.0, "all methods": {"on_each_member's_sign": {"agree": 4, "disagree": 0}, "on_each_pair's_order": {"agree": 6, "disagree": 0}}, "r²SCAN against r²SCAN+rVV10": {"on_each_member's_sign": {"agree": 4, "disagree": 0}, "on_each_pair's_order": {"agree": 6, "disagree": 0}, "mean_difference": -9.97, "mean_absolute_difference_as_percent_of_the_mean_size": 6.4, "mean_absolute_difference_in_changes_between_members_as_percent_of_their_mean_size": 4.6}, "PBEsol against r²SCAN+rVV10": {"on_each_member's_sign": {"agree": 4, "disagree": 0}, "on_each_pair's_order": {"agree": 6, "disagree": 0}, "mean_difference": -47.0, "mean_absolute_difference_as_percent_of_the_mean_size": 30.0, "mean_absolute_difference_in_changes_between_members_as_percent_of_their_mean_size": 27.4}, "LDA against r²SCAN+rVV10": {"on_each_member's_sign": {"agree": 4, "disagree": 0}, "on_each_pair's_order": {"agree": 6, "disagree": 0}, "mean_difference": -174.0, "mean_absolute_difference_as_percent_of_the_mean_size": 110.9, "mean_absolute_difference_in_changes_between_members_as_percent_of_their_mean_size": 106.8}, "one-shot HSE06 against r²SCAN+rVV10": {"on_each_member's_sign": {"agree": 4, "disagree": 0}, "on_each_pair's_order": {"agree": 6, "disagree": 0}, "mean_difference": 38.2, "mean_absolute_difference_as_percent_of_the_mean_size": 24.3, "mean_absolute_difference_in_changes_between_members_as_percent_of_their_mean_size": 25.7}, "HSE06 against r²SCAN+rVV10": {"on_each_member's_sign": {"agree": 2, "disagree": 0}, "on_each_pair's_order": {"agree": 1, "disagree": 0}, "mean_difference": 51.4, "mean_absolute_difference_as_percent_of_the_mean_size": 22.7, "mean_absolute_difference_in_changes_between_members_as_percent_of_their_mean_size": 24.4}}}, {"quantity": "the energy of the change from the bare film, against free H2O at 0 K, in eV for each (H2O taken up)", "methods_and_checks": ["Single points, in VASP unless another code is named, on r²SCAN+rVV10 structures that the learned potential PET-MAD searched, at 0 K with static nuclei. One-shot HSE06 is HSE06's energy and levels on r²SCAN+rVV10's orbitals, without self-consistency. r²SCAN+rVV10's adsorption energies of water, with no vibrations, against 10 heats measured on oxides' powders: 39% off on average (our mark is 25%), and 10 are too large in size; the changes between them are 59% off (mark 50%), and 26 of 33 go the right way. This missed our marks. r²SCAN+rVV10's adsorption energies of water and ammonia, with no vibrations, against 6 from thermal desorption off single faces of TiO2 and MgO: 24% off on average (our mark is 25%), and 5 are too large in size; the changes between them are 40% off (mark 50%), and 6 of 6 go the right way. This met our marks. r²SCAN+rVV10's surface energies with water, against 7 measured on powders: 62% off on average (our mark is 25%), and 0 are too large in size; the changes between them are 92% off (mark 50%), and 13 of 17 go the right way. This missed our marks. A search with twice the effort, from another seed, found a lower form, by over 0.02 J/m², in 3 of 34 films with an ending or moved ions that keep their phase. The largest gain was 0.09 J/m², or 8% of their mean surface energy. The records give the forms so found, but a film with no such start may have missed as much."], "members": [{"member": "2 layers", "note": "Some of its molecules are on no cation, and its levels depend on how those are turned, so they aren't compared.", "r²SCAN+rVV10": -1.263, "r²SCAN": -1.122, "PBEsol": -1.129, "LDA": -1.494, "one-shot HSE06": -0.95, "HSE06": -0.953}, {"member": "3 layers", "note": "Some of its molecules are on no cation, and its levels depend on how those are turned, so they aren't compared.", "r²SCAN+rVV10": -1.292, "r²SCAN": -1.148, "PBEsol": -1.157, "LDA": -1.526, "one-shot HSE06": -0.975, "HSE06": -0.978}, {"member": "5 layers", "note": "Some of its molecules are on no cation, and its levels depend on how those are turned, so they aren't compared.", "r²SCAN+rVV10": -1.291, "r²SCAN": -1.147, "PBEsol": -1.154, "LDA": -1.522, "one-shot HSE06": -0.974}, {"member": "8 layers", "note": "Some of its molecules are on no cation, and its levels depend on how those are turned, so they aren't compared.", "r²SCAN+rVV10": -1.293, "r²SCAN": -1.148, "PBEsol": -1.156, "LDA": -1.526, "one-shot HSE06": -0.975}], "agreement": {"margin": 0.03, "all methods": {"on_each_member's_sign": {"agree": 4, "disagree": 0}, "on_each_pair's_order": {"agree": 0, "disagree": 0, "too_close_to_tell": 6}}, "r²SCAN against r²SCAN+rVV10": {"on_each_member's_sign": {"agree": 4, "disagree": 0}, "on_each_pair's_order": {"agree": 0, "disagree": 0, "too_close_to_tell": 6}, "mean_difference": 0.143, "mean_absolute_difference_as_percent_of_the_mean_size": 11.2, "mean_absolute_difference_in_changes_between_members_as_percent_of_their_mean_size": null}, "PBEsol against r²SCAN+rVV10": {"on_each_member's_sign": {"agree": 4, "disagree": 0}, "on_each_pair's_order": {"agree": 0, "disagree": 0, "too_close_to_tell": 6}, "mean_difference": 0.136, "mean_absolute_difference_as_percent_of_the_mean_size": 10.6, "mean_absolute_difference_in_changes_between_members_as_percent_of_their_mean_size": null}, "LDA against r²SCAN+rVV10": {"on_each_member's_sign": {"agree": 4, "disagree": 0}, "on_each_pair's_order": {"agree": 0, "disagree": 0, "too_close_to_tell": 6}, "mean_difference": -0.232, "mean_absolute_difference_as_percent_of_the_mean_size": 18.1, "mean_absolute_difference_in_changes_between_members_as_percent_of_their_mean_size": null}, "one-shot HSE06 against r²SCAN+rVV10": {"on_each_member's_sign": {"agree": 4, "disagree": 0}, "on_each_pair's_order": {"agree": 0, "disagree": 0, "too_close_to_tell": 6}, "mean_difference": 0.316, "mean_absolute_difference_as_percent_of_the_mean_size": 24.6, "mean_absolute_difference_in_changes_between_members_as_percent_of_their_mean_size": null}, "HSE06 against r²SCAN+rVV10": {"on_each_member's_sign": {"agree": 2, "disagree": 0}, "on_each_pair's_order": {"agree": 0, "disagree": 0, "too_close_to_tell": 1}, "mean_difference": 0.312, "mean_absolute_difference_as_percent_of_the_mean_size": 24.4, "mean_absolute_difference_in_changes_between_members_as_percent_of_their_mean_size": null}}}, {"quantity": "the mean surface stress, in N/m", "methods_and_checks": ["Single points, in VASP unless another code is named, on r²SCAN+rVV10 structures that the learned potential PET-MAD searched, at 0 K with static nuclei. One-shot HSE06 is HSE06's energy and levels on r²SCAN+rVV10's orbitals, without self-consistency. It hasn't been checked against measurements. A search with twice the effort, from another seed, found a lower form, by over 0.02 J/m², in 3 of 34 films with an ending or moved ions that keep their phase. The largest gain was 0.09 J/m², or 8% of their mean surface energy. The records give the forms so found, but a film with no such start may have missed as much."], "members": [{"member": "2 layers", "note": "Some of its molecules are on no cation, and its levels depend on how those are turned, so they aren't compared.", "r²SCAN+rVV10": 1.38}, {"member": "3 layers", "note": "Some of its molecules are on no cation, and its levels depend on how those are turned, so they aren't compared.", "r²SCAN+rVV10": 1.46}, {"member": "5 layers", "note": "Some of its molecules are on no cation, and its levels depend on how those are turned, so they aren't compared.", "r²SCAN+rVV10": 1.38}, {"member": "8 layers", "note": "Some of its molecules are on no cation, and its levels depend on how those are turned, so they aren't compared.", "r²SCAN+rVV10": 1.46}]}]}